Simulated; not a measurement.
{"guest": "Mg", "face": "γ-TiAl(110)", "about": "Mg in place of Ti, from the face inwards. That bears on whether it gathers at the face of a growing film of TiAl, or is buried in it. The face was cut from the crystal with a = 2.81, c = 4.06 Å, with Al outermost. Its indices are those of the usual four-atom cell, whose a is √2 times that one. In r²SCAN+rVV10 a thinner clean slab has a lower magnetic state, which isn't used.", "method": "Plane-wave PAW DFT in VASP 6.6.1, with its usual datasets at 450 eV. rev-vdW-DF2 made the structures, from the proposals of the learned potential PET-MAD. RPBE, BEEF-vdW and r²SCAN+rVV10 are single points on those, with all lengths scaled to each one's own lattice. The face is an ideal one, in a small cell with no other defect, and energies are electronic unless they say otherwise. The slab is Al30Ti24, 11.2 Å thick with its lowest 18 atoms held, in a cell of 0.68 nm² by 24.7 Å. Its k-mesh is 3×3 for structures and 4×4 shifted for energies, which are extrapolated from a Gaussian smearing of 0.2 eV, and have a dipole correction. The slab's runs have no spin, and each state was tested for a magnet from one start in rev-vdW-DF2. Against rev-vdW-DF2's, lengths are +1.2% in RPBE, +0.4% in BEEF-vdW, +0.0% in r²SCAN+rVV10. The guest is counted from solid Mg, and the atom that it replaces from solid Ti, which needn't be in equilibrium with this compound.", "search": "One Ti atom was replaced in each of 2 of its planes. At each site, PET-MAD relaxed 32 starts up to 1.5 Å off the site, and DFT the lowest one or two that stayed within 2.4 Å of it and left the other atoms on theirs. Any structure in which whole planes of the film had slid was set aside, even if lower, since these values are for the unfaulted film. The guest may be lower between the atoms, on top of the face, or where a neighbour has filled the site, none of which is sought here, and nor is any barrier.", "known_errors": ["Our check against measurements, mostly quoted ones, had only lone atoms in pure metals, with no halogen and only two on a lattice site. It added the interstitials' zero-point energies. For the deepest H's energy against the enthalpy of solution in the bulk, in 14 cases (H), rev-vdW-DF2 was off by a mean 0.11 eV (24% of their mean size), and by 21% in the changes between them, which met our mark. The first figure is 42% in RPBE, 52% in BEEF-vdW and 23% in r²SCAN+rVV10. For the face's state against the deepest, beside the enthalpy of segregation, in 15 cases (C, S, Si and H), rev-vdW-DF2 was off by a mean 0.29 eV (23% of their mean size), and by 56% in the changes between them, which missed our mark. The first figure is 25% in RPBE, 25% in BEEF-vdW and 30% in r²SCAN+rVV10. Those on a lattice site were off by 0.70 eV (50%) and 0.75 eV (79%), against measurements that we had marked beforehand as weak.", "In random samples, the differences between a case's states and tops moved by a mean 0.01 eV (1% of their mean size) and at most 0.10 eV, in 174 cases, with two more k-points each way in rev-vdW-DF2. Lone atoms' formation energies then moved by a mean 0.01 eV (1% of their mean size) and at most 0.14 eV, in 171 cases. The Bader charges' grid wasn't tested.", "Our DFT code, a second code with its own datasets, differed on the energies between states and tops by a mean 0.02 eV (1% of their mean size) and at most 0.14 eV, in 122 cases, and in r²SCAN+rVV10 by a mean 0.02 eV (1% of their mean size) and at most 0.15 eV, in 122 cases. It didn't repeat the formation energies.", "On lattice sites, a larger slab moved those differences in rev-vdW-DF2 by a mean 0.11 eV (13% of their mean size) and at most 0.53 eV, in 18 cases, and the formation energies by a mean 0.09 eV (5% of their mean size) and at most 0.59 eV, in 20 cases.", "Between the atoms, a larger slab moved those differences in rev-vdW-DF2 by a mean 0.08 eV (4% of their mean size) and at most 0.37 eV, in 9 cases, and the formation energies by a mean 0.05 eV (4% of their mean size) and at most 0.20 eV, in 9 cases.", "With three times the starts, on the same potential, 1 of 119 states and 1 of 15 tops were new or over 0.05 eV lower."], "sites": [{"site_under_the_outermost_atoms_Å": 1.3, "the_guest_lies": "in the site", "formation_energy_eV": {"rev-vdW-DF2": 0.65, "RPBE": 0.68, "BEEF-vdW": 0.7, "r²SCAN+rVV10": 0.79, "range": "0.14 eV, 20% of their mean size", "signs": "agree"}, "energy_over_that_at_4.2_Å_eV": {"rev-vdW-DF2": -0.18, "RPBE": -0.13, "BEEF-vdW": -0.15, "r²SCAN+rVV10": -0.09, "range": "0.09 eV, 65% of their mean size", "signs": "agree"}, "in_rev-vdW-DF2": {"move_off_the_site_Å": 0.35, "height_over_the_clean_face's_outermost_atoms_Å": -0.97, "nearest_neighbours_Å": {"Al": [2.8, 2.8, 2.8, 2.8, 3.03, 3.03, 3.03, 3.03], "Ti": [2.84, 2.84, 3.13]}, "bader_charge_e": 1.36, "largest_move_of_a_film_atom_Å": 0.18, "it_and_its_neighbours_Å": "Mg 0.00 0.00 -0.97; Al 2.53 -0.60 0.06; Al -2.53 0.60 0.06; Al 1.61 2.06 0.04; Al -1.61 -2.06 0.04; Ti -0.93 2.67 -1.30; Ti 0.93 -2.67 -1.30; Al -2.38 0.67 -2.72; Al 2.38 -0.67 -2.72; Al -1.45 -2.00 -2.72; Al 1.46 2.00 -2.72; Ti 0.00 0.00 -4.09"}}, {"site_under_the_outermost_atoms_Å": 4.2, "the_guest_lies": "in the site", "formation_energy_eV": {"rev-vdW-DF2": 0.83, "RPBE": 0.81, "BEEF-vdW": 0.84, "r²SCAN+rVV10": 0.89, "range": "0.08 eV, 9% of their mean size", "signs": "agree"}, "in_rev-vdW-DF2": {"move_off_the_site_Å": 0.04, "height_over_the_clean_face's_outermost_atoms_Å": -4.12, "nearest_neighbours_Å": {"Ti": [2.8, 2.8, 2.8, 2.84], "Al": [2.87, 2.87, 2.87, 2.87, 2.87, 2.88, 2.88, 2.88]}, "bader_charge_e": 1.4, "largest_move_of_a_film_atom_Å": 0.07, "it_and_its_neighbours_Å": "Mg 0.00 0.00 -4.12; Ti 0.00 0.00 -6.92; Ti 0.94 -2.64 -4.14; Ti -0.94 2.64 -4.14; Ti 0.00 0.00 -1.28; Al -1.48 -2.01 -5.54; Al 1.48 2.01 -5.54; Al -2.40 0.67 -5.55; Al 2.40 -0.67 -5.55; Al 1.48 2.02 -2.70; Al 2.41 -0.66 -2.69; Al -2.41 0.66 -2.69; Al -1.48 -2.02 -2.70"}}], "run_times": ["rev-vdW-DF2 single points on a crystal at several volumes in VASP, 3 runs (2 atoms): 267 to 539 s each on 16 vCPUs (AMD EPYC, Intel Xeon).", "RPBE single points on a crystal at several volumes in VASP, 3 runs (2 atoms): 32 to 63 s each on 16 vCPUs (AMD EPYC).", "BEEF-vdW single points on a crystal at several volumes in VASP, 3 runs (2 atoms): 256 to 542 s each on 16 vCPUs (AMD EPYC, Intel Xeon).", "r²SCAN+rVV10 single points on a crystal at several volumes in VASP, 3 runs (2 atoms): 143 to 168 s each on 16 vCPUs (AMD EPYC).", "a search with the learned potential PET-MAD, 3 runs (54 atoms): 42 to 50 s each on 16 vCPUs (AMD EPYC).", "rev-vdW-DF2 relaxation of a slab in VASP, with the learned potential PET-MAD choosing the steps, 4 runs (54 atoms): 512 to 738 s each on 16 vCPUs (AMD EPYC, Intel Xeon).", "rev-vdW-DF2 single point on a slab in VASP, with Bader's charges by critic2, 3 runs (54 atoms): 519 to 651 s each on 16 vCPUs (AMD EPYC, Intel Xeon).", "RPBE, BEEF-vdW and r²SCAN+rVV10 single points on a slab in VASP, 3 runs (54 atoms): 2,292 to 4,883 s each on 16 vCPUs (AMD EPYC, Intel Xeon).", "rev-vdW-DF2 test for spin in VASP, 3 runs (54 atoms): 1,149 to 1,442 s each on 16 vCPUs (AMD EPYC, Intel Xeon)."]}